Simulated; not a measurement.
{"film": "ZrAl3", "face": "D0₂₃-ZrAl₃(110)", "precursor": "Zr(N(CH3)2)3Cp", "co_reactants": ["Al(C2H5)3"], "abbreviations": {"CpH": "cyclopentadiene, C5H6", "Cp": "cyclopentadienyl, C5H5"}, "about": "A calculated cycle of thermal atomic layer deposition (ALD), in growth on one face of the film itself, so it says nothing of nucleation on another material. Its values are calculated, and use a measurement only where they say so. The precursor and the process may never have been tried, and volatility wasn't calculated. * marks an adsorbed species, (g) a gas and (s) a solid. Formulas show which atoms are joined, and no multiple bonds.", "caveat": "In rev-vdW-DF2's tests of this slab with Cl, CO and an adatom, a finer k-mesh than the energies' moved an energy of adsorption by up to 0.03 eV (1.9%), a wider cell (where the site was the same) by 0.01 eV (0.7%), and more held layers by 0.05 eV (3.6%), where the percentages are of those energies' mean size. The film is taken to be this form of the crystal, though it may grow in another, or be amorphous.", "series": ["Thermal ALD on D0₂₃-ZrAl₃(110) with Al(C2H5)3, in which the metal's precursor changes", "Thermal ALD on D0₂₃-ZrAl₃(110) from Zr(N(CH3)2)3Cp, in which the co-reactant changes", "Thermal ALD from Zr(N(CH3)2)3Cp and Al(C2H5)3, in which the film or its face changes"], "conditions": "Zr(N(CH3)2)3Cp at 10 Pa for 2 s, then Al(C2H5)3 at 100 Pa for 10 s, each followed by 5 s in vacuum. Single Al(C2H5)3 units are in equilibrium with larger molecules, which are taken to land as such units with no barrier.", "method": {"slab": "The slab was cut from the crystal at rev-vdW-DF2's lattice (a = 4.007, c = 17.296 Å), and is 8.6 Å thick, with its lowest 57% of atoms held and Al outermost. In rev-vdW-DF2 it had the lowest surface energy of 26 endings of 5 low-index faces that aren't polar, each in its smallest cell, at chemical potentials midway between those of the film's equilibria with its two neighbouring solids.", "dft": "Plane-wave PAW DFT in our DFT code. Each adsorbed fragment and each step was calculated alone on a slab about 11 to 14 Å wide. Learned potentials proposed poses and paths, and rev-vdW-DF2 gave the structures and the adsorbates' harmonic vibrations. r²SCAN+rVV10, optB88-vdW and RPBE are single points on those. optB88-vdW is close kin to rev-vdW-DF2, so their agreement shows little. RPBE has no dispersion, and can leave a molecule unbound on those structures, which acts as a false barrier to its landing, so its kinetics means little for bulky precursors.", "network": "The steps were listed by rule: the loss of each ligand, the scissions of small fragments, chosen transfers of H and of ligands, and the ways to volatile products. A step outside that list may be faster. A metal complex or silane that any of our cycles doses is taken only in the pose in which it lands, even where a step makes it on the face. Some have a form that is lower by 0.2 to about 2 eV, so such a step can be far too slow. A larger ligand breaks down only by the one or two routes that a rough search with the learned potential PET-MAD found easiest, and takes H in one order. That choice matters: for one Ru precursor, adding other cycles' carbon fragments cut the growth 7 to 600 times, and the precursor's own deposition thousands of times. The co-reactant by itself runs on all this cycle's steps, which depend on the precursor's ligands, so its own deposit, and whether growth counts as self-limited, can differ greatly between cycles on one face.", "rates": "Harmonic transition-state theory, on the adsorbates' own modes less a saddle's lowest, with those under 50 cm⁻¹ raised to that, and ideal gases with their full entropy. There's no tunnelling, and equivalent paths count once. Diffusion and a molecule's landing in its adsorbed state are assumed to have no barrier. An atom joins or leaves a solid, with no barrier, as a bare adatom. On a flat face a lone one usually lies well above the solid, so the last ligand may leave more easily at a real step or island. A metal atom can also do so with one of the face's O, as at a kink, and in a further run with one halogen. Either can give etching, which may or may not be real. Where DFT's layers of a compound film's own elements, or of Al or Zn, gather into islands, atoms also pass straight between those and the solids, which can speed etching as well as growth, though a step's values are a lone adatom's. Other atoms first have to leave theirs.", "simulation": "Our own mean-field rate equations, with 15 sites a nm² and nothing fitted to measurements, ran from the clean face for up to 100 cycles. Residues can go on building up for thousands, so even a growth that isn't marked as still changing may later fall, or stop. By-products never return, one with a metal, Si or B but no C or H leaves no faster than its vapour pressure in that functional allows (where it isn't also a reactant, and the calculated solids and 100 Pa of O2 can make it up; RPBE's is often many powers of ten above the others', and can give false etching), and the face keeps its structure. In a cycle, residues stay on top and block the face, and a solid that their chemical potentials favour is only noted. The precursor was also run by itself, on the steps that all its cycles on this face share, and once more with its metal's carbides, nitrides, oxides and phosphides free to grow and one atomic layer of the film within reach. Any carbon of its own can also become graphite, with no barrier, in a third such run, and in no other. In those three its own O, and its N except on a nitride, are crowded as its other fragments are. No other solid has a surface of its own, so the model can miss the growth of an oxide that ends a real window. The cycles ended sooner only where they repeated exactly, or were very slow to integrate. Any others are marked as still changing if their deposit varied by over 5% plus 0.005 atoms a nm² in the last 30, unless they swing. A swing's mean can depend on the time steps. The metal and each calculated compound of the film's two elements can grow, with no barrier to nucleation or to mixing, though a bare metal atom reaches a compound only through its pure solid, and one atomic layer of the earlier film can react in each cycle, or in the whole of a reactant's run by itself. Many windows rest on that depth. Bare foreign adatoms that are under 1e-20 a site name no solid, unless the face also holds islands of them, or bare carbon chains.", "crowding": "A fragment's binding weakens as in DFT's layers of it, or of one with the same two or more atoms other than H, and steeply beyond the densest, which a small cell can make too sharp for a large ligand. Any other, and NH3, is raised by the layer's spreading pressure times its van der Waals footprint, and if it's volatile by at most its binding. Any attraction in DFT's layers is left out, unless single atoms gather into islands. A gas with a calculated vapour pressure counts as volatile above 1e-4 Pa, a sharp switch that can itself start or stop the growth. Only this cycle's own layers lend their curves, so another cycle on this face may crowd the same fragment differently. A molecule that may lie on top of the layer takes almost no room, so one that evaporates slowly can pile up past a layer. A metal complex's saddle is raised as its reactants are, and any other by the mean of its two sides. There are no hydrogen bonds between unlike species, so NH3 and H2O are hindered too much. In 5678 of our rev-vdW-DF2 calculations of a fragment or a saddle in a layer of another, made after this rule was chosen, the mean rise was 0.52 eV, and 0.80 eV by this rule, whose mean error was 0.50 eV (77% of the rises' mean size). 40% of those layers were of O, CO, Cl or F, and 75% on pure metals. A full layer can jam, since a step's products need their whole size in it, which can give a false lack of growth. Growth can be very sensitive to those sizes: making one residue 7% smaller cut one cycle's a hundredfold, and giving fragments that differ only in H their own sizes, in place of one, moved some onsets by over 200 K, in several functionals alike. The model also assumes that H crowds only H, that bare metal atoms crowd only each other, that a co-reactant's own O, N, halogen, Si, B, Al or Zn species crowd only each other (but for O beside a halide or oxide precursor), and that all the rest crowd each other. In DFT's layers those groups do crowd each other. The assumption stands in for a real layer's defects and for reactions on top of it, so the groups' amounts can add up to more than a real face holds. One further run has a single group. Where a layer was calculated in two cells, and its lone fragment binds more strongly in the wider one than in the narrower, that gain is left out, as is any smaller repulsion."}, "checks_against_measurements": ["This model missed our pass mark against published processes (70% of each outcome right, and temperatures within 50 K, better than guessing their median and 75% in order). So did an earlier version, whose cases guided its changes. It ran at its own doses, on flat faces, and is fitted to no case, but wasn't built blind to any. Growth counted, self-limited or not, at any temperature that the paper tried, unless one foreign solid stayed favoured. The figures are rev-vdW-DF2's. Its new cases are too few for a pass. Of 6 processes that grew the metal, it grew it in 3, but all of those are just old cases with one more dose. In 6 that grew an oxide or a nitride, it grew no metal, but nothing else either. For 7 precursors, its temperatures of decomposition were a mean 219 K from the published ones (42% of the absolute temperature; +162 K with its sign), or 120 K (23%; +40 K) if their carbon can become graphite, against 85 K for guessing their median. Many of the published ones are only upper bounds, and one is disputed. On the old cases, which are no test of the changes, it grew the metal in 19 of the 24 that did (RPBE in 4, and rev-vdW-DF2 in 2 if every adsorbate crowds every other), and wrongly in 3 of the 11 that didn't. It was off by 78 K (16%; +58 K) in 18 lowest reported temperatures of growth, against 47 K for guessing, and by 267 K (50%; +255 K) in 8 of decomposition, or 126 K (24%; +37 K) with graphite, against 86 K. Temperatures outside 50 to 650 °C count as those ends, and without graphite 9 of the 15 precursors didn't decompose below 650 °C. Most of the processes that grew the metal burn the ligands of Ru, Rh or Ir, and none confirms the model's growth from a chloride, or of a silicide or an aluminide.", "The model also missed our pass mark on published processes for Co, Cu, Ni, Pt, W and four nitrides, with no silicide or aluminide among them. They were listed beforehand, but the model was then changed after runs on closely related cycles, and a few weren't calculated. In rev-vdW-DF2 it grew the metal in 13 of 15 that did (7 if every adsorbate crowds every other, and 4 in RPBE), though two of those were only a Cu precursor's own decomposition. The count stayed at 13 until more of nitrogen's steps were added, which made it 14, but that came after these results had been seen, so the gain is no test. It grew the metal in just 2 of 12 more that had been set aside as poorer tests. It grew a conducting nitride in 2 of 10 that did, and only from 450 °C. Of 28 that gave an oxide, another nitride or nothing, it wrongly grew the conductor in 11 (4 with that crowding), and nothing in 14. With O₂ or O₃ as the only co-reactant, all 12 processes of Co, Cu, Ni and W really gave oxides, but it gave the metal in 7. It was off by a mean 122 K (23% of the absolute temperature; +89 K with its sign) in 11 lowest reported temperatures of growth, most of all on the nitrides, against 79 K for guessing their median. In 11 temperatures of decomposition, many only bounds and none on Cu or Ni, it was off by 264 K (51%; +264 K), or 135 K (26%; +84 K) with graphite, against 66 K. Those figures count as 650 °C the 2 that didn't grow below that, and the 7 that didn't decompose (1 with graphite).", "Against the tabulated enthalpies of 26 whole reactions of 12 precursors (halides, carbonyls and RuO₄), for each molecule of precursor, the mean absolute error was 1.57 eV (47% of the mean size) in rev-vdW-DF2, 1.59 (47%) in r²SCAN+rVV10, 1.94 (57%) in optB88-vdW and 1.76 (52%) in RPBE. Every one was too far uphill in every method, so the methods' spread doesn't show this error. VASP repeated three of them in all but RPBE, and was a further 0.05 to 0.36 eV uphill (2% to 13% of the error). In rev-vdW-DF2, 93 differences between them of over 0.3 eV (5.1 on average) were 15% off, and 95% had the right sign. So rev-vdW-DF2 missed our pass mark (0.5 eV and 15%). For 3 that burn two precursors' ligands, the mean absolute error was 5.53 eV (8.9% of the mean size) in rev-vdW-DF2, 4.46 (7.1%) in r²SCAN+rVV10, 5.67 (9.1%) in optB88-vdW and 4.88 (7.8%) in RPBE. So rev-vdW-DF2 missed our pass mark (the same).", "Against 15 barriers of small molecules on Ru, Rh, Ir and NiAl, derived from measurements (three are those of functionals that match molecular beams, one of them RPBE), the mean absolute error was 0.41 eV (46% of the mean size) in rev-vdW-DF2, 0.50 (55%) in r²SCAN+rVV10, 0.35 (39%) in optB88-vdW and 0.16 (18%) in RPBE. On average rev-vdW-DF2 put the 7 from the gas 0.56 eV (77%) too low, the 5 splittings on the surface 0.29 eV (31%) too low and the 3 recombinations 0.28 eV (22%) too high. In rev-vdW-DF2, 29 differences between them of over 0.2 eV (0.87 on average) were 58% off, and 86% had the right sign. So rev-vdW-DF2 missed our pass mark (0.2 eV and 25%, with differences under 50% off and 85% right in sign). RPBE met it. Trends between faces are barely tested. No measured case had a halogen, a precursor or a large ligand, or was on Mo or a silicide.", "Against 9 binding energies of H, O and small molecules on Ru, Rh and Ir, derived from measurements, the mean absolute error was 0.33 eV (29% of the mean size) in rev-vdW-DF2, 0.49 (43%) in r²SCAN+rVV10, 0.33 (29%) in optB88-vdW and 0.29 (25%) in RPBE. In rev-vdW-DF2, all of them were too strong. RPBE's error is mostly that of NH₃ and two alkanes, which it binds too weakly or not at all. In rev-vdW-DF2, 7 differences between them of over 0.2 eV (0.61 on average) were 25% off, and 100% had the right sign. So rev-vdW-DF2 missed our pass mark (0.2 eV and 25%, with differences under 50% off and 85% right in sign). Trends between faces are barely tested. No measured case had a halogen, a precursor or a large ligand, or was on Mo or a compound."], "this_network": {"fragments": 78, "steps": {"with a saddle": 115, "with no saddle on their lowest proposed path": 4, "with an estimated top": 2, "dropped, since a fragment of theirs falls apart by itself": 1}, "layers": 17}, "how_steps_are_given": "Each functional's list is the reaction energy and the barrier (electronic, in eV), and log10 of the rate constant per second at 200, 300 and 400 °C. All are for the bare face, and count from reactants that lie apart, so crowding changes them. A rate is the constant times each reactant's coverage, and a landing's is for one site at its dose's pressure. The bonds and the prefactor are rev-vdW-DF2's, and the prefactor goes with the electronic barrier at 300 °C. The lists of fastest steps rank only scissions, chosen transfers and desorption, and not additions or most other reverse steps, which may be faster.", "cycle": {"simulation": "rev-vdW-DF2's at 400 °C", "outcome": "the cycles deposit an excess of the co-reactant's metal, with solid C favoured; the co-reactant by itself, from the clean face, goes on depositing its own metal", "route": "A closed route for one unit of film, which doesn't run at any useful rate. It's pieced together from the commonest steps in any of that simulation's cycles, with a preference for taking up a co-reactant and for ordinary by-products.", "net": {"reaction": "Zr(N(CH3)2)3Cp(g) + 4 Al(C2H5)3(g) → ZrAl3(s) + Al(C2H5)2Cp(g) + 3 CH3NCH2(g) + 10 C2H4(g) + 13/2 H2(g)", "electronic energy, and free energy at 200, 300 and 400 °C with each gas at 1 bar, in eV": {"rev-vdW-DF2": [12.74, 1.16, -0.86, -2.87], "r²SCAN+rVV10": [14.21, 2.63, 0.61, -1.4], "optB88-vdW": [13.13, 1.55, -0.47, -2.48], "RPBE": [10.78, -0.8, -2.82, -4.82]}, "agreement": "The functionals disagree on the sign at 300 °C, where they differ by up to 3.43 eV, or 288% of its mean size."}, "doses": [{"dose": "Zr(N(CH3)2)3Cp", "sum": "Zr(N(CH3)2)3Cp(g) + 3 Al* → ZrAl3(s) + cyclo[CCCHCHCH]* + 3 CH3NCH2(g) + 5/2 H2(g)", "steps": [{"step": "Zr(N(CH3)2)3Cp(g) → Zr(N(CH3)2)3(Cp)*", "rev-vdW-DF2": [-1.64, 0.0, 3.7, 3.6, 3.6], "r²SCAN+rVV10": [-1.84, 0.0, 3.7, 3.6, 3.6], "optB88-vdW": [-1.74, 0.0, 3.7, 3.6, 3.6], "RPBE": [0.44, 0.44, -10.4, -9.4, -8.6]}, {"step": "Zr(N(CH3)2)3(Cp)* → Zr(N(CH3)2)2(Cp)* + N(CH3)2*", "rev-vdW-DF2": [-2.13, 0.16, 9.8, 10.1, 10.3], "r²SCAN+rVV10": [-2.2, 0.2, 9.3, 9.8, 10.0], "optB88-vdW": [-2.02, 0.19, 9.5, 9.9, 10.1], "RPBE": [-1.95, 0.51, 6.1, 7.1, 7.8], "bonds_at_the_saddle": "Zr–N 2.94 Å", "log10_prefactor": 11.5}, {"step": "Zr(N(CH3)2)2(Cp)* → Zr(N(CH3)2)(Cp)* + N(CH3)2*", "rev-vdW-DF2": [-0.78, 0.81, 5.6, 7.0, 8.1], "r²SCAN+rVV10": [-0.81, 0.94, 4.2, 5.9, 7.1], "optB88-vdW": [-0.74, 0.8, 5.7, 7.2, 8.2], "RPBE": [-1.02, 0.66, 7.1, 8.3, 9.1], "bonds_at_the_saddle": "Zr–N 3.86 Å", "log10_prefactor": 14.2}, {"step": "Zr(N(CH3)2)(Cp)* → Zr(Cp)* + N(CH3)2*", "rev-vdW-DF2": [-0.37, 1.02, 2.5, 4.4, 5.7], "r²SCAN+rVV10": [-0.36, 1.15, 1.1, 3.2, 4.7], "optB88-vdW": [-0.36, 0.99, 2.9, 4.6, 5.9], "RPBE": [-0.59, 0.81, 4.7, 6.2, 7.2], "bonds_at_the_saddle": "Zr–N 3.70 Å", "log10_prefactor": 13.3}, {"step": "Zr(Cp)* → Zr(cyclo[CCHCHCHCH])* + H*", "rev-vdW-DF2": [0.56, 1.76, -4.6, -1.7, 0.4], "r²SCAN+rVV10": [0.59, 1.84, -5.6, -2.5, -0.3], "optB88-vdW": [0.58, 1.83, -5.4, -2.3, -0.1], "RPBE": [0.76, 1.98, -7.0, -3.6, -1.2], "bonds_at_the_saddle": "C–H 1.61 Å", "log10_prefactor": 13.8}, {"step": "Zr(cyclo[CCHCHCHCH])* → Zr* + cyclo[CCHCHCHCH]*", "rev-vdW-DF2": [1.69, 2.29, -10.9, -6.7, -3.7], "r²SCAN+rVV10": [1.77, 2.48, -12.9, -8.3, -5.1], "optB88-vdW": [1.63, 2.25, -10.5, -6.3, -3.4], "RPBE": [1.57, 2.3, -10.9, -6.7, -3.8], "bonds_at_the_saddle": "Zr–C 3.70 Å", "log10_prefactor": 13.5}, {"step": "cyclo[CCHCHCHCH]* → cyclo[CCCHCHCH]* + H*", "rev-vdW-DF2": [-0.02, 0.97, 3.9, 5.4, 6.5], "r²SCAN+rVV10": [-0.03, 0.94, 4.2, 5.6, 6.7], "optB88-vdW": [0.04, 1.06, 2.9, 4.6, 5.8], "RPBE": [0.32, 1.26, 0.8, 2.8, 4.3], "bonds_at_the_saddle": "C–H 1.59 Å", "log10_prefactor": 14.0}, {"step": "N(CH3)2* → CH3NCH2* + H*", "times": "3", "rev-vdW-DF2": [0.98, 1.55, -1.7, 1.0, 2.8], "r²SCAN+rVV10": [1.07, 1.67, -3.0, -0.1, 1.9], "optB88-vdW": [0.95, 1.49, -1.1, 1.4, 3.3], "RPBE": [1.18, 1.46, -0.7, 1.8, 3.5], "bonds_at_the_saddle": "C–H 2.05 Å", "log10_prefactor": 14.6}, {"step": "CH3NCH2* → CH3NCH2(g)", "times": "3", "rev-vdW-DF2": [1.59, 1.59, 1.7, 4.6, 6.5], "r²SCAN+rVV10": [1.68, 1.68, 0.8, 3.8, 5.9], "optB88-vdW": [1.64, 1.64, 1.2, 4.1, 6.2], "RPBE": [0.67, 0.67, 11.6, 12.7, 13.1], "log10_prefactor": 18.6}, {"step": "2 H* → H2*", "times": "5/2", "note": "Its top is the highest of several saddles.", "rev-vdW-DF2": [0.5, 1.0, 2.9, 4.7, 6.0], "r²SCAN+rVV10": [0.6, 1.1, 1.8, 3.8, 5.2], "optB88-vdW": [0.48, 1.07, 2.1, 4.1, 5.5], "RPBE": [0.38, 1.03, 2.6, 4.5, 5.8], "bonds_at_the_saddle": "H–H 1.08 Å", "log10_prefactor": 13.5}, {"step": "H2* → H2(g)", "times": "5/2", "rev-vdW-DF2": [0.06, 0.06, 11.4, 11.4, 11.3], "r²SCAN+rVV10": [0.05, 0.05, 11.5, 11.4, 11.4], "optB88-vdW": [0.07, 0.07, 11.3, 11.3, 11.2], "RPBE": [-0.01, 0.0, 12.1, 11.9, 11.8], "log10_prefactor": 11.9}, {"step": "Zr* → Zr(s)", "reaction_energy_eV": {"rev-vdW-DF2": -0.55, "r²SCAN+rVV10": -0.43, "optB88-vdW": -0.56, "RPBE": -0.34}}, {"step": "1/3 Zr(s) + Al* → 1/3 ZrAl3(s)", "times": "3", "reaction_energy_eV": {"rev-vdW-DF2": -0.68, "r²SCAN+rVV10": -0.76, "optB88-vdW": -0.66, "RPBE": -0.64}}]}, {"dose": "Al(C2H5)3", "sum": "4 Al(C2H5)3(g) + cyclo[CCCHCHCH]* → Al(C2H5)2Cp(g) + 3 Al* + 10 C2H4(g) + 4 H2(g)", "steps": [{"step": "Al(C2H5)3(g) → Al(C2H5)3*", "times": "4", "rev-vdW-DF2": [-1.38, 0.0, 4.9, 4.8, 4.8], "r²SCAN+rVV10": [-1.54, 0.0, 4.9, 4.8, 4.8], "optB88-vdW": [-1.34, 0.0, 4.9, 4.8, 4.8], "RPBE": [-0.04, 0.0, -1.2, -1.1, -1.0]}, {"step": "Al(C2H5)3* → Al(C2H5)* + 2 C2H5*, with no saddle by assumption", "times": "4", "note": "Many starts of Al(C2H5)3* fell apart as they relaxed on the learned potential PET-MAD, so the simulation lets it split and rejoin with no saddle, beside any path that has one. DFT didn't test that.", "reaction_energy_eV": {"rev-vdW-DF2": -0.28, "r²SCAN+rVV10": -0.22, "optB88-vdW": -0.3, "RPBE": -0.72}}, {"step": "Al(C2H5)* → Al* + C2H5*", "times": "3", "rev-vdW-DF2": [0.11, 0.77, 4.6, 6.0, 7.0], "r²SCAN+rVV10": [0.21, 0.85, 3.7, 5.2, 6.3], "optB88-vdW": [0.09, 0.79, 4.4, 5.8, 6.8], "RPBE": [0.19, 0.9, 3.2, 4.8, 6.0], "bonds_at_the_saddle": "Al–C 2.36 Å", "log10_prefactor": 12.8}, {"step": "C2H5* → C2H4* + H*", "times": "10", "rev-vdW-DF2": [0.09, 1.21, 1.1, 3.1, 4.6], "r²SCAN+rVV10": [0.12, 1.26, 0.6, 2.7, 4.2], "optB88-vdW": [0.08, 1.28, 0.4, 2.6, 4.1], "RPBE": [0.23, 1.35, -0.3, 1.9, 3.5], "bonds_at_the_saddle": "C–H 1.65 Å", "log10_prefactor": 13.8}, {"step": "cyclo[CCCHCHCH]* + H* → cyclo[CCHCHCHCH]*", "rev-vdW-DF2": [0.02, 1.0, 2.6, 4.5, 5.8], "r²SCAN+rVV10": [0.03, 0.97, 2.9, 4.7, 6.0], "optB88-vdW": [-0.04, 1.03, 2.3, 4.2, 5.6], "RPBE": [-0.32, 0.94, 3.1, 4.9, 6.2], "bonds_at_the_saddle": "C–H 1.59 Å", "log10_prefactor": 13.2}, {"step": "cyclo[CCHCHCHCH]* + H* → (Cp)*", "rev-vdW-DF2": [-0.28, 0.95, 3.2, 4.9, 6.1], "r²SCAN+rVV10": [-0.3, 0.99, 2.8, 4.5, 5.8], "optB88-vdW": [-0.25, 1.07, 1.9, 3.8, 5.2], "RPBE": [-0.3, 1.12, 1.4, 3.4, 4.9], "bonds_at_the_saddle": "C–H 1.67 Å", "log10_prefactor": 13.2}, {"step": "Al(C2H5)* + (Cp)* → Al(C2H5)(Cp)*", "note": "Its lowest proposed path had no saddle. Any further barrier is the height of a pose on that path over the lowest one.", "rev-vdW-DF2": [0.27, 0.27, 9.6, 10.2, 10.6], "r²SCAN+rVV10": [0.35, 0.35, 8.8, 9.5, 10.0], "optB88-vdW": [0.25, 0.25, 9.8, 10.4, 10.7], "RPBE": [0.47, 0.47, 7.5, 8.4, 9.1], "log10_prefactor": 12.6}, {"step": "Al(C2H5)(Cp)* + C2H5* → Al(C2H5)2(Cp)*", "note": "Its lowest proposed path had no saddle. Any further barrier is the height of a pose on that path over the lowest one.", "rev-vdW-DF2": [0.24, 0.24, 9.4, 9.9, 10.3], "r²SCAN+rVV10": [0.16, 0.16, 10.2, 10.6, 10.9], "optB88-vdW": [0.26, 0.26, 9.1, 9.7, 10.1], "RPBE": [0.57, 0.57, 5.8, 7.0, 7.8], "log10_prefactor": 12.0}, {"step": "Al(C2H5)2(Cp)* → Al(C2H5)2Cp(g)", "rev-vdW-DF2": [1.45, 1.45, 4.0, 6.6, 8.4], "r²SCAN+rVV10": [1.55, 1.55, 2.9, 5.7, 7.6], "optB88-vdW": [1.41, 1.41, 4.4, 6.9, 8.7], "RPBE": [-0.16, 0.0, 13.0, 13.1, 13.1], "log10_prefactor": 19.3}, {"step": "C2H4* → C2H4(g)", "times": "10", "rev-vdW-DF2": [1.03, 1.03, 6.1, 7.9, 9.1], "r²SCAN+rVV10": [1.08, 1.08, 5.6, 7.5, 8.8], "optB88-vdW": [1.08, 1.08, 5.6, 7.5, 8.8], "RPBE": [0.55, 0.55, 11.2, 12.1, 12.8], "log10_prefactor": 17.0}, {"step": "2 H* → H2*", "times": "4", "values": "as above"}, {"step": "H2* → H2(g)", "times": "4", "values": "as above"}]}]}, "competing_reactions": {"fastest_steps_of_each_reactant_and_ligand": {"Zr(N(CH3)2)3(Cp)*": [{"step": "Zr(N(CH3)2)3(Cp)* → Zr(N(CH3)2)2(Cp)* + N(CH3)2*", "values": "as above"}, {"step": "Zr(N(CH3)2)3(Cp)* → Zr(N(CH3)2)3Cp(g)", "rev-vdW-DF2": [1.64, 1.64, 5.0, 7.8, 9.8], "r²SCAN+rVV10": [1.84, 1.84, 2.9, 6.1, 8.3], "optB88-vdW": [1.74, 1.74, 4.0, 7.0, 9.0], "RPBE": [-0.44, 0.0, 13.0, 13.1, 13.1], "log10_prefactor": 22.2}, {"step": "Zr(N(CH3)2)3(Cp)* → Zr(CH3NCH2)(N(CH3)2)2(Cp)* + H*", "rev-vdW-DF2": [-0.61, 0.68, 5.8, 6.9, 7.6], "r²SCAN+rVV10": [-0.64, 0.76, 4.9, 6.1, 6.9], "optB88-vdW": [-0.6, 0.73, 5.3, 6.4, 7.2], "RPBE": [-0.22, 1.06, 1.8, 3.5, 4.7], "bonds_at_the_saddle": "C–H 1.54 Å", "log10_prefactor": 12.8}], "Al(C2H5)3*": [{"step": "Al(C2H5)3* → Al(C2H5)* + 2 C2H5*", "note": "In DFT further bonds parted beyond its top. No minimum was found for Al(C2H5)2*, whose pieces stand for it.", "rev-vdW-DF2": [-0.28, 0.05, 12.2, 12.3, 12.4], "r²SCAN+rVV10": [-0.22, 0.02, 12.6, 12.6, 12.6], "optB88-vdW": [-0.3, 0.04, 12.4, 12.4, 12.5], "RPBE": [-0.72, 0.06, 12.2, 12.3, 12.4], "bonds_at_the_saddle": "Al–C 2.21 Å", "log10_prefactor": 12.8}, {"step": "Al(C2H5)3* → Al(C2H5)3(g)", "rev-vdW-DF2": [1.38, 1.38, 4.8, 7.2, 8.9], "r²SCAN+rVV10": [1.54, 1.54, 3.1, 5.8, 7.7], "optB88-vdW": [1.34, 1.34, 5.3, 7.6, 9.2], "RPBE": [0.04, 0.04, 13.0, 13.1, 13.1], "log10_prefactor": 19.4}], "N(CH3)2*": [{"step": "N(CH3)2* → CH3NCH2* + H*", "values": "as above"}, {"step": "N(CH3)2* → CH3N* + CH3*", "rev-vdW-DF2": [-0.1, 2.13, -7.3, -3.5, -0.8], "r²SCAN+rVV10": [-0.07, 2.31, -9.1, -5.0, -2.1], "optB88-vdW": [-0.21, 2.08, -6.7, -3.0, -0.4], "RPBE": [-0.07, 2.15, -7.4, -3.6, -0.9], "bonds_at_the_saddle": "N–C 2.25 Å", "log10_prefactor": 15.3}], "(Cp)*": [{"step": "(Cp)* → cyclo[CCHCHCHCH]* + H*", "rev-vdW-DF2": [0.28, 1.22, 1.5, 3.5, 4.9], "r²SCAN+rVV10": [0.3, 1.29, 0.8, 2.9, 4.4], "optB88-vdW": [0.25, 1.32, 0.5, 2.7, 4.2], "RPBE": [0.3, 1.41, -0.5, 1.8, 3.4], "bonds_at_the_saddle": "C–H 1.67 Å", "log10_prefactor": 14.2}], "C2H5*": [{"step": "C2H5* → C2H4* + H*", "values": "as above"}, {"step": "C2H5* → CH3CH* + H*", "rev-vdW-DF2": [-0.12, 1.24, 0.8, 2.8, 4.3], "r²SCAN+rVV10": [-0.13, 1.25, 0.6, 2.7, 4.1], "optB88-vdW": [-0.12, 1.31, 0.0, 2.2, 3.7], "RPBE": [0.02, 1.38, -0.7, 1.6, 3.2], "bonds_at_the_saddle": "C–H 1.69 Å", "log10_prefactor": 13.7}, {"step": "C2H5* → CH2* + CH3*", "rev-vdW-DF2": [-0.31, 1.77, -4.9, -1.7, 0.5], "r²SCAN+rVV10": [-0.35, 1.83, -5.5, -2.2, 0.1], "optB88-vdW": [-0.35, 1.78, -5.0, -1.8, 0.5], "RPBE": [-0.27, 1.83, -5.5, -2.2, 0.1], "bonds_at_the_saddle": "C–C 2.30 Å", "log10_prefactor": 13.8}]}, "the_precursor_alone": {"about": "One dose and purge of the precursor on the clean face at 400 °C, in rev-vdW-DF2's simulation.", "gases_given_off_less_taken_up_per_nm2": {"H2(g)": 6.7, "Zr(N(CH3)2)3Cp(g)": -0.93, "CH3NCH2(g)": 0.49, "C2H2(g)": 0.021, "HCN(g)": 0.014}, "left_on_each_nm2": {"N*": 2.3, "C*": 0.79, "Zr(cyclo[CCHCHCHCH])*": 0.6, "C2*": 0.42, "Zr(Cp)*": 0.33, "CCHCHCC*": 0.29}, "one_of_its_routes": "Zr(N(CH3)2)3Cp(g) → Zr(Cp)* + 3 CH3NCH2(g) + 3/2 H2(g)", "steps": [{"step": "Zr(N(CH3)2)3Cp(g) → Zr(N(CH3)2)3(Cp)*", "values": "as above"}, {"step": "Zr(N(CH3)2)3(Cp)* → Zr(N(CH3)2)2(Cp)* + N(CH3)2*", "values": "as above"}, {"step": "Zr(N(CH3)2)2(Cp)* → Zr(N(CH3)2)(Cp)* + N(CH3)2*", "values": "as above"}, {"step": "Zr(N(CH3)2)(Cp)* → Zr(Cp)* + N(CH3)2*", "values": "as above"}, {"step": "N(CH3)2* → CH3NCH2* + H*", "times": "3", "values": "as above"}, {"step": "CH3NCH2* → CH3NCH2(g)", "times": "3", "values": "as above"}, {"step": "2 H* → H2*", "times": "3/2", "values": "as above"}, {"step": "H2* → H2(g)", "times": "3/2", "values": "as above"}]}, "by_thermodynamics": {"about": "Each reactant's most favourable overall reaction by itself or with the film, whatever its rate, among the calculated solids and this network's gases, by rev-vdW-DF2's free energy at 300 °C.", "Zr(N(CH3)2)3Cp": {"reaction": "49/13 ZrAl3(s) + Zr(N(CH3)2)3Cp(g) → 27/13 Al4C3(s) + 3 AlN(s) + 62/13 ZrC(s) + 23/2 H2(g)", "electronic energy, and free energy at 200, 300 and 400 °C with each gas at 1 bar, in eV": {"rev-vdW-DF2": [-9.28, -16.95, -17.99, -19.06], "r²SCAN+rVV10": [-9.88, -17.55, -18.59, -19.66], "optB88-vdW": [-11.22, -18.89, -19.93, -21.0], "RPBE": [-4.07, -11.74, -12.77, -13.85]}, "agreement": "The functionals agree on the sign at 300 °C, where they differ by up to 7.16 eV, or 41% of its mean size."}, "Al(C2H5)3": {"reaction": "21/13 ZrAl3(s) + Al(C2H5)3(g) → 19/13 Al4C3(s) + 21/13 ZrC(s) + 15/2 H2(g)", "electronic energy, and free energy at 200, 300 and 400 °C with each gas at 1 bar, in eV": {"rev-vdW-DF2": [-0.18, -4.79, -5.42, -6.08], "r²SCAN+rVV10": [-0.14, -4.76, -5.39, -6.04], "optB88-vdW": [-0.89, -5.51, -6.14, -6.79], "RPBE": [2.31, -2.31, -2.94, -3.59]}, "agreement": "The functionals agree on the sign at 300 °C, where they differ by up to 3.20 eV, or 64% of its mean size."}}, "decomposition_in_the_gas": {"method": "Single points in Gaussian bases in our DFT code, on PBE0-D3(BJ) structures, for the single steps that a search with the learned potential OrbMol-v2 found likeliest. Saddles have transition-state theory's rates, and bonds that break without one a ceiling, from rejoining at every collision. The rates are for 10 Pa of the vapour in 100 Pa of N2, and are forward ones alone, so less is lost where the products rejoin. Surfaces, chains and routes of several steps aren't counted, and can be far faster. Against 5 measured rates of silanes' and aluminium alkyls' eliminations at high pressure, the rates were off by a mean factor of 18.1 in ωB97M-V, 19.8 in PBE0-D3(BJ) and 86.0 in r²SCAN-D4. As free-energy barriers, in ωB97M-V, 8 differences between them of over 0.2 eV (0.68 on average) were 29% off, and 100% had the right sign. So ωB97M-V missed our pass mark (tenfold, with differences under 50% off and 85% right in sign). No transition metal's rate was checked, nor the slowing at low pressure. These rates aren't in the simulation.", "Zr(N(CH3)2)3Cp": {"fastest_at_400_°C": "Zr(N(CH3)2)3Cp → Zr(CH3NCH2)(N(CH3)2)Cp + HN(CH3)2", "log10 of the calculated channels' forward rate per second at 200, 300 and 400 °C": {"ωB97M-V": [-3.5, 0.3, 2.1], "PBE0-D3(BJ)": [-3.2, 0.6, 3.2], "r²SCAN-D4": [-3.8, 0.2, 3.0], "ωB97M(2)": [-3.7, 0.2, 2.3]}}, "Al(C2H5)3": {"fastest_at_400_°C": "Al(C2H5)3 → AlH(C2H5)2 + C2H4", "log10 of the calculated channels' forward rate per second at 200, 300 and 400 °C": {"ωB97M-V": [-1.5, 1.0, 2.8], "PBE0-D3(BJ)": [-0.8, 1.6, 3.3], "r²SCAN-D4": [0.5, 2.6, 4.2], "ωB97M(2)": [-2.0, 0.6, 2.4], "CCSD(T)": [-1.8, 0.8, 2.6]}}}}, "simulated_growth": {"about": "Simulated every 25 °C. Growth is the metal's atoms a nm² in the last cycle, and counts from 0.15. It's unlimited, as in chemical vapour deposition, if it's over 30 or if a dose of the precursor by itself still deposits over a quarter as much after 200 to 1,900 s of it, on the shared steps, which lack any traps or routes that this cycle's add. That deposit may then still be changing, by tenfold or more. What one reactant deposits otherwise is named at about that share, and etching is a net loss of the metal. Such rates assume an endless supply of gas. Self-limited growth needn't be saturated, since the cycle may clear the residues that stop a reactant by itself. A window is where growth is self-limited, the metal's share of the deposit is within 9 at.% of the film's, the precursor doesn't go on depositing with its residues, and no foreign solid is named. One is named only if it's favoured at the end of every dose (in unlimited growth, of the precursor's), among the elements and the incomplete set of compounds, nearly all binary, that were calculated. The face also has to hold over one atom a nm² of each of its foreign elements, even if only in whole ligands, so a solid may be favoured within a window too. Of several, the one that gains most for each of its atoms is named, though another may be more stable. All four functionals put every checked deposition from a halide, a carbonyl or RuO4 too far uphill, by about half of its enthalpy's mean size, so a lack of growth, or etching, may be false even where they agree.", "doubt": "The precursor's carbon has no sink in the model's main runs, so any that stays shuts the face, and limits the growth by assumption. A lack of deposition by the precursor alone, or a window's upper end, is therefore no sign that it's stable. In the other limit, if its carbon can also become graphite with no barrier, which may be too easy, the precursor alone first goes on depositing at 500 °C in rev-vdW-DF2. Only bare C atoms and chains become graphite, so any other fragments can jam the face, and delay that by over 100 K.", "rev-vdW-DF2": {"outcomes": {"50 to 75 °C": "no growth of ZrAl3, with solid ZrN favoured", "100 °C": "no growth of ZrAl3, with solid ZrC favoured", "125 to 225 °C": "no growth of ZrAl3, with solid C favoured", "250 to 300 °C": "no growth of ZrAl3, with solid AlN favoured", "325 °C": "no growth of ZrAl3, with solid C favoured; the co-reactant by itself, from the clean face, goes on depositing its own metal", "350 to 650 °C": "the cycles deposit an excess of the co-reactant's metal, with solid C favoured; the co-reactant by itself, from the clean face, goes on depositing its own metal"}, "°C": [100, 150, 200, 250, 300, 350, 400], "Zr in a cycle": [0, 0, 0, 0, 0, 0, 0], "Al in a cycle": [0, 0, 0, 0, 0.089, 1.7, 21], "Zr from the precursor alone, with no sink for its carbon": [0, 0, 0, 0, 0, 0, 0], "Zr from the precursor alone, if its residues can form solids, and its carbon graphite, with no barrier": [0, 0, 0, 0, 0, 0, 0], "atoms from Al(C2H5)3 alone, in one dose after a long exposure of the clean face": [0, 0, 0.007, 0, 0.099, 2.1, 26], "still_changing_in_the_last_cycle": "300 °C", "C left in broken ligands by its first dose": [0, 0, 0, 2.6, 4.4, 6.4, 7.5], "at_325_°C_where_the_cycles_give_no_growth": {"left_on_each_nm2": {"Al*": 10, "cyclo[CCCHCHCH]*": 2.0, "Al(C2H5)*": 1.2, "Zr(Cp)*": 0.84}, "most_limiting_step": "The face is still slowly filling with C, of which the doses remove less than they bring."}}, "r²SCAN+rVV10": {"outcomes": {"50 to 75 °C": "no growth of ZrAl3, with solid AlN favoured", "100 to 150 °C": "no growth of ZrAl3, with solid ZrC favoured", "175 to 275 °C": "no growth of ZrAl3, with solid C favoured", "300 °C": "no growth of ZrAl3, with solid AlN favoured", "325 to 350 °C": "no growth of ZrAl3, with solid C favoured; the co-reactant by itself, from the clean face, goes on depositing its own metal", "375 to 650 °C": "the cycles deposit an excess of the co-reactant's metal, with solid C favoured; the co-reactant by itself, from the clean face, goes on depositing its own metal"}, "°C": [100, 150, 200, 250, 300, 350, 400], "Zr in a cycle": [0, 0, 0, 0, 0, 0, 0], "Al in a cycle": [0, 0, 0, 0, 0.053, 0.51, 5.8], "Zr from the precursor alone, with no sink for its carbon": [0, 0, 0, 0, 0, 0, 0], "Zr from the precursor alone, if its residues can form solids, and its carbon graphite, with no barrier": [0, 0, 0, 0, 0, 0, 0], "atoms from Al(C2H5)3 alone, in one dose after a long exposure of the clean face": [0, 0, 0, 0, 0.11, 1.3, 14], "still_changing_in_the_last_cycle": "475 °C", "where_the_film_loses_almost_only_Al,_which_can't_last": "75 °C", "C left in broken ligands by its first dose": [0, 0, 0, 0, 2.3, 3.3, 5.9], "at_350_°C_where_the_cycles_give_no_growth": {"left_on_each_nm2": {"Al*": 6.6, "Al(C2H5)*": 1.7, "Zr(Cp)*": 1.6, "N*": 0.96}, "most_limiting_step": "The face is still slowly filling with C, of which the doses remove less than they bring."}}, "optB88-vdW": {"outcomes": {"50 to 125 °C": "no growth of ZrAl3, with solid ZrN favoured", "150 to 200 °C": "no growth of ZrAl3, with solid C favoured", "225 °C": "no growth of ZrAl3, with solid AlN favoured", "250 °C": "no growth of ZrAl3, with solid C favoured", "275 °C": "no growth of ZrAl3, with solid AlN favoured", "300 to 325 °C": "no growth of ZrAl3, with solid AlN favoured; the co-reactant by itself, from the clean face, goes on depositing its own metal", "350 to 650 °C": "the cycles deposit an excess of the co-reactant's metal, with solid C favoured; the co-reactant by itself, from the clean face, goes on depositing its own metal"}, "°C": [100, 150, 200, 250, 300, 350, 400], "Zr in a cycle": [0, 0, 0, 0, 0, 0, 0], "Al in a cycle": [0, 0, 0, 0, 0.11, 2.8, 37], "Zr from the precursor alone, with no sink for its carbon": [0, 0, 0, 0, 0, 0, 0], "Zr from the precursor alone, if its residues can form solids, and its carbon graphite, with no barrier": [0, 0, 0, 0, 0, 0, 0], "atoms from Al(C2H5)3 alone, in one dose after a long exposure of the clean face": [0, 0, 0, 0, 0.19, 3.8, 43], "still_changing_in_the_last_cycle": "300 °C", "C left in broken ligands by its first dose": [0, 0, 0.2, 1.9, 3.3, 4.9, 6.6], "at_325_°C_where_the_cycles_give_no_growth": {"left_on_each_nm2": {"Al*": 13, "Zr(Cp)*": 1.2, "N*": 1.2, "C*": 0.94}, "most_limiting_step": "2 H* → H2*, in the dose and purge of Al(C2H5)3. Its barrier on the bare face is 1.07 eV. Made ten times faster both ways, it raises the growth a few cycles later from 7.6e-06 to 2.8e-05, the most of 2 tried that pile up no residue. Over the last 20 of 200 more cycles the mean growth is 2.7e-05 with that haste, and 7.4e-06 without."}}, "RPBE": {"outcomes": {"50 to 125 °C": "no growth of ZrAl3, with solid ZrC favoured", "150 to 225 °C": "no growth of ZrAl3, with solid C favoured", "250 °C": "no growth of ZrAl3, with solid C favoured; the co-reactant by itself, from the clean face, goes on depositing its own metal", "275 °C": "the cycles deposit an excess of the co-reactant's metal, with solid C favoured; the co-reactant by itself, from the clean face, goes on depositing its own metal", "300 to 650 °C": "the cycles deposit an excess of the co-reactant's metal; the co-reactant by itself, from the clean face, goes on depositing its own metal"}, "°C": [100, 150, 200, 250, 300, 350, 400], "Zr in a cycle": [0, 0, 0, 0, 0, 0, 0], "Al in a cycle": [0, 0, 0, 0.79, 3.5, 6.6, 8.3], "Zr from the precursor alone, with no sink for its carbon": [0, 0, 0, 0, 0, 0, 0], "Zr from the precursor alone, if its residues can form solids, and its carbon graphite, with no barrier": [0, 0, 0, 0, 0, 0, 0], "atoms from Al(C2H5)3 alone, in one dose after a long exposure of the clean face": [0, 0, 0, 0.62, 3.5, 6.6, 8.3], "still_changing_in_the_last_cycle": "225 °C", "C left in broken ligands by its first dose": [0, 0, 0, 0, 0, 0, 0], "at_250_°C_where_the_cycles_give_no_growth": {"left_on_each_nm2": {"Al*": 12, "CH2*": 4.7, "Al(C2H5)*": 0.6}}}, "rev-vdW-DF2, if every adsorbate crowds every other": {"50 to 150 °C": "no growth of ZrAl3, with solid ZrC favoured", "175 to 225 °C": "no growth of ZrAl3, with solid C favoured", "250 °C": "no growth of ZrAl3, with solid C favoured; the co-reactant by itself, from the clean face, goes on depositing its own metal", "275 °C": "no growth of ZrAl3, with solid AlN favoured; the co-reactant by itself, from the clean face, goes on depositing its own metal", "300 °C": "no growth of ZrAl3, with solid C favoured; the co-reactant by itself, from the clean face, goes on depositing its own metal", "325 to 500 °C": "the cycles deposit an excess of the co-reactant's metal, with solid C favoured; the co-reactant by itself, from the clean face, goes on depositing its own metal", "525 to 550 °C": "unlimited growth, off the film's composition, with solid C favoured; the co-reactant by itself, from the clean face, goes on depositing its own metal; the precursor by itself deposits more if its residues can form ZrC", "575 °C": "unlimited growth, off the film's composition, with solid C favoured; the co-reactant by itself, from the clean face, goes on depositing its own metal", "600 to 650 °C": "the cycles deposit an excess of the co-reactant's metal, with solid C favoured; the co-reactant by itself, from the clean face, goes on depositing its own metal"}}, "one_simulated_cycle": {"about": "Cycle 100 of rev-vdW-DF2's simulation at 400 °C, on each nm². Only the largest amounts are given.", "doses": [{"dose": "Zr(N(CH3)2)3Cp", "gases_given_off_less_taken_up": {"C2H2(g)": 0.37, "H2(g)": 0.15, "C2H4(g)": 0.0072}, "left_after_its_purge": {"Al*": 10, "CCHCHCC*": 1.2, "C*": 0.7, "cyclo[CCCHCHCH]*": 0.68, "Zr(cyclo[CCHCHCHCH])*": 0.58, "C2*": 0.48}, "change_in_solids": {"Al(s)": 0.043}}, {"dose": "Al(C2H5)3", "gases_given_off_less_taken_up": {"H2(g)": 52, "C2H4(g)": 47, "Al(C2H5)3(g)": -23, "C2H2(g)": 14, "Al(C2H5)2Cp(g)": 1.1, "AlCp(g)": 0.78, "C2H6(g)": 0.51}, "left_after_its_purge": {"Al*": 10, "cyclo[CCCHCHCH]*": 1.0, "CCHCHCC*": 1.0, "C*": 0.54, "Zr(cyclo[CCHCHCHCH])*": 0.49, "Zr(Cp)*": 0.3}, "change_in_solids": {"Al(s)": 21}}]}, "simulated_window_up_to_400_°C": {"rev-vdW-DF2": "none", "r²SCAN+rVV10": "none", "optB88-vdW": "none", "RPBE": "none", "agreement": "No functional has one.", "rev-vdW-DF2, if every adsorbate crowds every other": "none"}}